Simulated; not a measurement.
{"formula": "MnGeO3", "space_group": "Pbca", "property": "sound speeds, the Debye temperature, and rough estimates of the thermal conductivity", "method": {"name": "Christoffel's equation for sound, starting from the crystal as relaxed in RPBE", "program": "dft", "run_in": "RPBE", "by_quantity": ["Debye temperature, longitudinal speed of sound, transverse speed of sound: RPBE, from the elastic constants"], "in_general": "The elastic constants, from strained cells in the ground state's own method, give the speeds and the Debye temperature. Cahill's model gives the conductivity of a glass, and Slack's formula a rough one for the crystal, with no scattering calculated and the anharmonicity guessed from Poisson's ratio. In our test on 51 measured crystals, with r²SCAN's elastic constants, Slack's was typically off by a factor of 2.6, either way. The ground state's own program gives the stresses. Our own scripts fit the elastic constants to them, and apply the published formulas."}, "values": {"longitudinal_sound_speed_of_a_polycrystal_in_km/s": 4.31, "shear_sound_speed_of_a_polycrystal_in_km/s": 2.59, "Debye_mean_of_the_sound_speeds_in_km/s": 2.85, "highest_sound_speed_in_any_direction_in_km/s": 4.73, "lowest_sound_speed_in_any_direction_in_km/s": 2.34, "acoustic_impedance_of_a_polycrystal_in_MRayl": 18.8, "Debye_temperature_from_the_elastic_constants_in_K": 358, "least_lattice_thermal_conductivity_at_300_K_by_Cahill's_model_in_W/(m_K)": 0.86, "lattice_thermal_conductivity_at_300_K_by_Slack's_formula_in_W/(m_K)": 1.2}, "structure": {"cell": {"a": 5.624, "b": 19.757, "c": 9.644}, "sites": [["Mn", "8c", 0.112, 0.1234, 0.1422], ["Mn", "8c", 0.1173, 0.1249, 0.4991], ["Ge", "8c", 0.079, 0.7275, 0.6611], ["Ge", "8c", 0.2124, 0.0257, 0.835], ["O", "8c", 0.0667, 0.6824, 0.1631], ["O", "8c", 0.0817, 0.6874, 0.4974], ["O", "8c", 0.0941, 0.5521, 0.6935], ["O", "8c", 0.1893, 0.5691, 0.9843], ["O", "8c", 0.1376, 0.1936, 0.7204], ["O", "8c", 0.2129, 0.565, 0.3389]], "relaxed_in": "RPBE", "starting_structure": "a calculated one from the Materials Project"}, "notes_on_the_results": {"notes": ["Sound, from the elastic constants by the DFT code's RPBE: in a polycrystal 4.31 km/s lengthwise and 2.59 in shear, from a bulk modulus of 42.1 GPa, a shear modulus of 29.2 GPa and a density of 4.35 g/cm³. Its acoustic impedance is 18.8 MRayl.", "The three waves' speeds in km/s are 4.73, 2.61 and 2.44 along a; 4.66, 2.65 and 2.44 along b; 3.75, 2.65 and 2.61 along c. Over all directions they range from 2.34 to 4.73.", "Debye temperature: 358 K, from a mean speed of 2.85 km/s, which is over the single crystal's directions and weights the slowest waves most.", "Cahill's model gives 0.86 W/(m K) at 300 K for the conductivity that its lattice would have as a glass, which is roughly the least that it could have.", "Slack's formula gives 1.2 W/(m K) at 300 K, for 80 atoms in the primitive cell and a Grüneisen parameter of 1.36, which is only guessed from Poisson's ratio, 0.22. No scattering of phonons was calculated."]}, "run_times": {"this_calculation": ["RPBE relaxation in a fixed cell for the elastic constants, 7 runs (80 atoms, 60 k-points, spin-polarised): from 5.0 min (2 steps) to 24 min (5 steps) on 16 vCPUs, summing to 91 min.", "RPBE single point for the elastic constants (80 atoms, 60 k-points, spin-polarised): 4.2 min on 16 vCPUs (Intel Xeon).", "Together these used 25 vCPU-hours."]}}